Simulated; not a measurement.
{"formula": "YPd12B4", "space_group": "Im-3", "property": "optical response and colour of a metal", "method": {"name": "r²SCAN", "program": "dft", "known_error": "In our tests on 21 metals, its reflectance near 633 nm missed the measured one by 4 percentage points in the median, but by 19 to 28 in copper, TiN and AuAl₂, and in an earlier test by 38 in VN."}, "notes": ["The spectrum is that of independent particles, without local fields or spin–orbit coupling. The free electrons' damping isn't calculated, but taken as 0.1 eV. The transitions between bands are smeared by 0.1 eV, and their lifetimes, which would smooth peaks and dips, are left out.", "A reflectance is a flat surface's at normal incidence, and the colour is that of its mirror reflection in daylight. They and ε are means over polarisations. The film is free-standing and has that mean ε, and the sunlight is AM1.5G. The sphere is far smaller than the wavelength, and a value for a range is a mean over photon energy. The dip is the lowest clear local minimum from 390 to 750 nm, and its place is only rough.", "The lowest plasmon is taken as the first energy at which ε₁ rises through zero with an ε₂ under 2, or under 5 if that zero is sharp."], "structure": {"cell": {"a": 7.848}, "sites": [["Y", "2a", 0, 0, 0], ["Pd", "24g", 0, 0.1807, 0.3217], ["B", "8c", 0.25, 0.25, 0.25]], "relaxed_in": "r²SCAN", "starting_structure": "a calculated one from the Alexandria database"}, "values": {"unscreened_plasma_energy_of_free_electrons_eV": 3.01, "lowest_plasmon_eV": null, "interband_onset_eV": null, "reflectance_percent": {"450 nm": 37, "550 nm": 53, "633 nm": 60, "650 nm": 59}, "permittivity_at_633_nm": {"ε1": -5.0, "ε2": 22}, "dip_in_reflectance": {"wavelength_nm": 440, "reflectance_percent": 36}, "interband_ε2": {"0.5 eV": 84, "0.75 eV": 38, "1 eV": 27, "1.25 eV": 28, "1.5 eV": 26, "2 eV": 20, "3 eV": 13, "5 eV": 9.9}, "plasmonic_quality_−ε1/ε2_at_633_nm": 0.23, "colour_CIELAB": {"L*": 78, "a*": 1, "b*": 16, "C*": 16}, "sunlight_absorbed_by_an_opaque_piece_percent": 45, "daylight_through_a_10_nm_film_percent": 30, "absorption_of_a_small_sphere_in_water_um2_per_um3": {"400 to 700 nm": 18, "700 to 1350 nm": 5.3}, "mean_interband_ε2_from_800_to_2500_nm": 37}, "ground_state": {"method": "r²SCAN", "program": "dft", "energy_above_hull_meV_per_atom": 40, "magnetic_order": "none"}, "notes_on_the_results": {"notes": ["The mean ε₁ first rises through zero at 1.00 eV, but with an ε₂ of 28 that is too damped to count as a plasmon. The mean ε has no plasmon up to 24 eV.", "Up to 8 eV, the mean ε₂ of the transitions between bands has a local peak of 13 at 3.1 eV. It is already over 1 at 0.3 eV, the lowest energy that is looked at, so no onset is given.", "Between 0.5 and 5 eV, a small sphere of it in water absorbs with its most prominent peak at 2.62 eV, where its cross-section for each volume is 25 μm² per μm³ and ε is 0.33 + 9.7i. By 5 eV that cross-section has risen further, to 50. The sphere's plasmon needs ε₁ near −3.5 and a small ε₂."]}, "run_times": {"this_property": ["r²SCAN single point with independent-particle optics (17 atoms, 256 k-points, 261 bands, k·p interpolation between the k-points): 2.6 min on 4 vCPUs (Intel Xeon)."]}}